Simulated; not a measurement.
{"formula": "Rb2TeI6", "space_group": "Fm-3m", "property": "relaxed structure and ground state", "method": {"name": "r²SCAN+rVV10", "program": "dft", "spin_orbit_shift_from": {"band gap": "r²SCAN+rVV10+SOC", "formation energy": "r²SCAN+rVV10+SOC"}, "in_general": "The crystal is relaxed with density functional theory in a plane-wave PAW code, using r²SCAN+rVV10, with spin. That is r²SCAN, a meta-GGA functional, with the nonlocal rVV10 term for dispersion forces. DFT starts from a learned potential's guess (PET-MAD or PET-OMat) where that lies near the starting structure, and from the starting structure too where the guess goes far. A few collinear magnetic orders are tried wherever a moment survives, and the relaxation keeps the starting symmetry unless such an order lowers it. All this is at 0 K, for perfectly ordered crystals, without zero-point energy, spin–orbit coupling or a Hubbard U."}, "values": {"volume_Å3_per_atom": 43.12, "density_g_per_cm3": 4.54, "formation_energy_eV_per_atom": -0.876, "cohesive_energy_eV_per_atom": 2.31, "band_gap_eV": 1.39, "least_direct_gap_eV": 1.77, "formation_energy_with_spin_orbit_eV_per_atom": -0.863, "band_gap_with_spin_orbit_eV": 1.17, "magnetic_order": "none"}, "structure": {"cell": {"a": 11.579}, "sites": [["Rb", "8c", 0.25, 0.25, 0.25], ["Te", "4a", 0, 0, 0], ["I", "24e", 0.2535, 0, 0]], "relaxed_in": "r²SCAN+rVV10", "starting_structure": "a calculated one from the Materials Cloud three-dimensional crystals database, as copied in the data set Massive Atomic Diversity", "before_relaxation": {"space_group": "Fm-3m", "cell": {"a": 11.494}, "sites": [["Rb", "8c", 0.25, 0.25, 0.25], ["Te", "4a", 0, 0, 0], ["I", "24e", 0.2546, 0, 0]]}}, "notes_on_the_results": {"notes": ["Relaxed Rb₂TeI₆: space group Fm-3m, 9 atoms in the primitive cell, 43.12 Å³ per atom, 4.54 g/cm³", "Neighbours: Rb has 12 I at 4.09 Å [RbI₁₂ cuboctahedron]. Te has 6 I at 2.93 Å [TeI₆ octahedron]. I has 1 Te at 2.93 Å and 4 Rb at 4.09 Å.", "Formation energy: −0.876 eV per atom, from bcc Rb (space group Im-3m), trigonal Te (space group P3_121) and solid I₂ (space group Cmce).", "Magnetism: no moments survive from a start with parallel spins.", "Band gap (r²SCAN+rVV10): 1.39 eV, indirect, from Γ to L. The least direct gap is 1.77 eV, at L.", "Band gap in r²SCAN+rVV10, with spin–orbit coupling: 1.17 eV, against 1.39 eV without it. With it the least direct gap is 1.49 eV.", "In r²SCAN+rVV10 the coupling raises the formation energy by 0.013 eV per atom, to −0.863."]}, "run_times": {"this_calculation": ["r²SCAN+rVV10 single point, 2 runs (9 atoms): 4 s (16 k-points) and 8 s (3×3×3 k-mesh, spin-polarised) on 4 vCPUs (AMD EPYC).", "r²SCAN+rVV10 relaxation (9 atoms, 3×3×3 k-mesh, 6 steps): 14 s on 4 vCPUs (AMD EPYC).", "r²SCAN+rVV10 relaxation (9 atoms, 5×5×5 k-mesh, 3 steps): 8 s on 16 vCPUs (AMD EPYC).", "r²SCAN+rVV10 single point with band energies, 2 runs (9 atoms, 3×3×3 k-mesh): 7 s (bands at 13 k-points) and 9 s (bands at 22 k-points) on 4 vCPUs (AMD EPYC).", "r²SCAN+rVV10+SOC single point with band energies, 2 runs (9 atoms, 16 k-points): 9 s (bands at 9 k-points) and 9 s (with a search for the band edges over many further k-points) on 16 vCPUs (AMD EPYC).", "Together these used 9.7 vCPU-minutes."]}}